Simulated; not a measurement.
{"formula": "Rb2Ac2USe6", "space_group": "C2/m", "property": "band gap", "method": {"name": "HSE06, without phonons or spin–orbit coupling", "program": "dft", "known_error": "We have no test on such magnets, and in our tests on four magnetic dioxides of actinides HSE06 missed the measured gap by 0.3 eV on average."}, "notes": ["Whether the gap is direct is judged in the zone of the magnetic cell, which is twice as large as the crystal's primitive cell and folds its bands.", "Spin–orbit coupling, which is left out, splits a partly filled f shell, and may change this gap markedly.", "The remaining notes are on the crystal's structure and ground state.", "A partly filled 5f shell has several states in r²SCAN, and a calculation can end in one that is up to 0.1 eV per atom above the lowest, with another gap and another ranking of the magnetic orders.", "The ground state's moments on uranium are the spins alone, without the orbital moments that spin–orbit coupling brings. The real moments on uranium, and their order, may be quite different, or they may vanish.", "r²SCAN puts the filled 5f levels of uranium too high and the empty ones too low, so the real gap may be much wider than r²SCAN's.", "r²SCAN+rVV10 can choose the wrong magnetic order, or give one to a crystal that really has none."], "caution": "The crystal's structure or ground state is in some doubt; see the notes after the results.", "structure": {"cell": {"a": 7.755, "b": 13.273, "c": 8.37, "beta": 108.23}, "sites": [["Rb", "4g", 0, 0.1714, 0], ["Ac", "4h", 0, 0.3343, 0.5], ["U", "2c", 0, 0, 0.5], ["Se", "4i", 0.2373, 0, 0.2998], ["Se", "8j", 0.2231, 0.1566, 0.7009]], "relaxed_in": "r²SCAN+rVV10", "starting_structure": "a calculated one from the Alexandria database"}, "values": {"band_gap_eV": 2.72, "gap_type": "indirect, but nearly direct", "least_direct_gap_eV": 2.74, "band_gap_with_spin_orbit_eV": null}, "ground_state": {"method": "r²SCAN+rVV10", "program": "dft", "energy_above_hull_meV_per_atom": 60, "band_gap_eV": 0.97, "band_gap_with_spin_orbit_eV": 0.82, "magnetic_order": "antiferromagnetic", "kind_of_order_is_decided_in_this_method": false}, "notes_on_the_results": {"notes": ["HSE06 with spin–orbit coupling isn't set up here for magnets. The change that the coupling makes in r²SCAN+rVV10 would leave a gap of 2.57 eV, but what it does to this partly filled shell there needn't hold in HSE06.", "The remaining notes are on the crystal's structure and ground state.", "The magnetic order is undecided, since the orders that were compared may have ended in different structures or states.", "In its magnetic order, a distortion strains the crystal by up to 0.2%, which is averaged out in the structure that is given.", "The ground state's band edges weren't searched for again with spin–orbit coupling, so its gap with that may be too wide."]}, "run_times": {"this_property": ["HSE06 single point with band energies, 2 runs (22 atoms, 8 k-points, bands at 1 k-point, spin-polarised): 34 to 54 min each on 32 vCPUs (Intel Xeon).", "PBEsol+U single point, 2 runs (22 atoms, 4 k-points, spin-polarised): 42 s to 14 min each on 4 vCPUs (Intel Xeon).", "PBEsol+U search for the lowest filling of the orbitals (22 atoms, 4 k-points, spin-polarised, light settings): 14 min on 4 vCPUs (Intel Xeon).", "Together these used 49 vCPU-hours."]}}